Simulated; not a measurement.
{"defect": "interstitial O", "place": "2.7 Å into the amorphous La₂O₃ from interface 1, amorphous La₂O₃ under amorphous SiO₂", "stack": "amorphous La₂O₃ on amorphous SiO₂", "series": ["interstitial O in a stack of amorphous La₂O₃ on amorphous SiO₂, by its depth at interface 1, amorphous La₂O₃ under amorphous SiO₂"], "model": "The clean cell has 195 atoms and is 11.0 × 11.0 Å in the plane. It repeats 13 Å of amorphous La₂O₃ and 13 Å of amorphous SiO₂, with no vacuum. The periodic stack has 13 Å of amorphous La₂O₃ and 13 Å of amorphous SiO₂, with two abrupt interfaces and no hydrogen. Both glasses were melted and quenched together, with walls to keep their cations from mixing, on the learned potential NEP89, and then annealed on the learned potential PET-MAD, while a restraint kept the layers from polarising along the normal. This one was chosen from 8 that r²SCAN relaxed, by their energies, gaps, built-in fields and odd coordinations. r²SCAN aged it by keeping whichever of 280 local disturbances lowered it, and relaxed its atoms and its period at a fixed area. It is one model of many possible local structures.", "method": "Plane-wave PAW DFT in our DFT code, with waves that fade out about a cutoff of 510 eV and end at 561, the one k-point (¼, ¼, ¼) and 0.01 eV of Gaussian smearing. The meta-GGA r²SCAN and the screened hybrid HSE06 each relaxed all the atoms, at a fixed lattice. The learned potential PET-MAD, which knows no charge, relaxed 107 starts near this site and proposed 28 forms. Rough neutral single points, and then the relaxed states' orbitals, suggested which charges could be stable with the Fermi level between about -1.6 and 5.4 eV on HSE06's scale below. No charge past ±4 was tried, nor past ±2 in a cell that differs from the clean one only by an O atom or an added H. r²SCAN relaxed the likeliest forms, and some that were built by rule, with the charge 0, −1 or −2. In each charge that it held, it also relaxed any new form among the lowest two that another learned potential found from those forms and 32 or more distortions. That search had two rounds, whose starts and forms are counted together, repeats included. The second had more and other distortions, and handed up to twice as many forms to r²SCAN. HSE06 relaxed the lowest of them and further starts, with the charge 0, −1 or −2. Each charge's lowest state was then solved again, in every functional, with a free spin and a search for lower electronic states. A charge counts only if it stays at the defect. Its periodic images are removed by this study's own solution of Komsa and Pasquarello's model, with a Gaussian charge and a fitted dipole between layers of calculated permittivity, lined up at the far atoms. As a check, HSE06 relaxed each state again in a cell of twice the area, without that search. A layer's band edges are calculated apart, in the same functional on a k-mesh, and lined up by the potential at its inner atoms. They are the bulk material's, and lack a thin layer's confinement, though a monolayer's are those of the lone sheet. A crystal's have r²SCAN's shift from spin–orbit coupling, which nothing else has, and a glass's lie in the tails of its bands. No energy has vibrations or temperature.", "known_errors": "Against 10 measured levels of dangling bonds at Si and SiC under SiO₂, HSE06 was 0.58 eV off on average (28% of the gap). That failed our check, as it did no better between like cases than predicting no change. On Si its +1/0 levels were on average 0.31 eV too low (28%), and its 0/−1 levels 0.13 eV too high (12%). On SiC those of a C adatom over a second-layer C, which may not be the measured centre, were 2.01 eV too high (62%). Against 46 measured levels of main-group defects in bulk crystals, placed in the middle of such stacks' channels, HSE06 gave a value for 43, and was 0.13 eV off on average (7% of the gap). That missed our marks, but beat predicting no change between like cases. Against 24 measured levels of transition metals placed likewise, HSE06 was 0.18 eV off on average (13% of the gap). That passed our check. Against 9 measured levels in insulators, which are less surely assigned, HSE06 gave a value for 7, and was 0.54 eV off on average (8% of the insulator's calculated gap), mostly too low. That missed our marks, but beat predicting no change between like cases. Against 36 measured valence offsets at insulators, HSE06 was 0.73 eV off on average (36% of their size), mostly too low. That missed our marks, but beat predicting no change between like cases. HSE06's isotropic hyperfine couplings were a median of 22% from 9 measured ones. That missed our marks, but beat predicting no change between like cases. A 4×4 k-mesh moved r²SCAN's formation energies of seven defects by up to 0.03 eV (about 1%) in a stack on Si that is 12 Å wide, and a Si vacancy's by 0.18 eV (about 5%) in one of 11 Å. The search for forms had one round unless the method says two, and it can miss a lower one, above all in a glass. After one round, a harder search put some charge over 0.1 eV lower in r²SCAN in 18 of 70 random defects, by 0.55 eV on average (19% of those formation energies) and up to 1.3. After two, a third round did so in 8 of 50 others, by 0.47 eV on average (23% of those formation energies) and up to 1.0. A state with fewer than two unpaired electrons had our DFT code's light search for lower electronic states, and its standard one lowered none of 180 such states. In 139 defects, VASP's r²SCAN levels on the same structures differed by 0.02 eV on average (0.8% of the first layer's HSE06 gap).", "notes": ["In HSE06's charge −2 the stack has rebonded well beyond the defect, and an atom over 5 Å away has moved by over 1 Å. Its energy and levels include that rearrangement.", "In HSE06's charge −2 the added atom has displaced one of the stack's own, which leaves O187 as the interstitial. ", "In HSE06's charge −2 the atoms that have moved or rebonded reach nearly or right across the cell, so that form may need its own periodic images. "], "conventions": "Edges, levels and orbitals count from each functional's own valence edge of amorphous La₂O₃, where that layer comes nearest to the defect. A formation energy has the Fermi level there, and exchanges atoms with O₂ molecules. Atoms keep their numbers in the clean stack. The near atoms' places count from the defect's centre, with z across the layers. Each is at its periodic image nearest that, so a bond may cross the cell's edge. An IAO charge is an atom's charge in our DFT code's intrinsic atomic orbitals. A distortion includes any shift of whole layers against each other, which so small a cell can exaggerate.", "band_edges_eV": {"HSE06": {"amorphous La₂O₃": {"valence": 0.0, "conduction": 4.72}, "amorphous SiO₂": {"valence": -2.1, "conduction": 5.37}}, "HISS": {"amorphous La₂O₃": {"valence": 0.0, "conduction": 5.35}, "amorphous SiO₂": {"valence": -2.38, "conduction": 6.17}}, "TASK": {"amorphous La₂O₃": {"valence": 0.0, "conduction": 4.85}, "amorphous SiO₂": {"valence": -2.16, "conduction": 6.34}}, "r²SCAN": {"amorphous La₂O₃": {"valence": 0.0, "conduction": 3.73}, "amorphous SiO₂": {"valence": -1.89, "conduction": 4.48}}}, "lowest held charges as the Fermi level rises through the gap of amorphous La₂O₃": {"HSE06": ["0", "−2"], "HISS": ["0", "−2"], "TASK": ["0", "−2"], "r²SCAN": ["0", "−2"]}, "charge_transition_levels": [{"charges": "0/−1", "eV": {"HSE06": 1.93, "HISS": 2.3, "TASK": 1.15, "r²SCAN": 1.04}, "against amorphous La₂O₃": {"in the gap": ["HSE06", "HISS", "TASK", "r²SCAN"]}, "in_HSE06": {"both_charges_can_be_the_lowest": false, "mass_weighted_distortion_angstrom_root_u": 6.7, "note": "The two charges differ in their bonds, so the distortion and any relaxation energy include that rebonding, which may have a barrier.", "from the edges of amorphous La₂O₃, eV": {"over_valence": 1.93, "under_conduction": 2.8}, "from the edges of amorphous SiO₂, eV": {"over_valence": 4.03, "under_conduction": 3.45}, "eV in a cell of twice the area": 1.95}}, {"charges": "0/−2", "eV": {"HSE06": 1.57, "HISS": 2.01, "TASK": 0.78, "r²SCAN": 0.77}, "against amorphous La₂O₃": {"in the gap": ["HSE06", "HISS", "TASK", "r²SCAN"]}, "in_HSE06": {"both_charges_can_be_the_lowest": true, "mass_weighted_distortion_angstrom_root_u": 12.1, "note": "The two charges differ in their bonds, so the distortion and any relaxation energy include that rebonding, which may have a barrier.", "from the edges of amorphous La₂O₃, eV": {"over_valence": 1.57, "under_conduction": 3.16}, "from the edges of amorphous SiO₂, eV": {"over_valence": 3.66, "under_conduction": 3.81}}}, {"charges": "−1/−2", "eV": {"HSE06": 1.2, "HISS": 1.72, "TASK": 0.4, "r²SCAN": 0.49}, "against amorphous La₂O₃": {"in the gap": ["HSE06", "HISS", "TASK", "r²SCAN"]}, "in_HSE06": {"both_charges_can_be_the_lowest": false, "mass_weighted_distortion_angstrom_root_u": 6.9, "note": "The two charges differ in their bonds, so the distortion and any relaxation energy include that rebonding, which may have a barrier.", "from the edges of amorphous La₂O₃, eV": {"over_valence": 1.2, "under_conduction": 3.52}, "from the edges of amorphous SiO₂, eV": {"over_valence": 3.3, "under_conduction": 4.17}, "at the fixed atoms of charge −1": {"vertical_level_eV": 2.94, "relaxation_energy_eV": 1.73}}}], "U = E(q+1) + E(q−1) − 2E(q), in eV, by q": {"−1": {"HSE06": -0.72, "HISS": -0.58, "TASK": -0.75, "r²SCAN": -0.55}}, "charge_states": [{"charge": "0", "formation_energy_eV": {"HSE06": 0.01, "HISS": -0.06, "r²SCAN": -0.2}, "in_HSE06": {"net_spin_moment_mu_B": 0, "atoms": [{"atom": "O196", "bonds_angstrom": {"O70": 1.464, "La1": 2.477, "La28": 3.055}, "bond_angles_degrees": [73.5, 122.8, 160.4], "iao_charge": -0.43}], "new_bonds_angstrom": {"La1–O196": 2.48, "La28–O196": 3.05, "O70–O196": 1.46}, "largest_move_of_a_host_atom_angstrom": {"within 5 Å": 0.33, "beyond": 0.14}, "included_correction_for_periodic_images_eV": 0.0, "near_atoms_angstrom": {"O196": [0.0, 0.0, 0.0], "O70": [-1.12, -0.6, 0.73], "La1": [-0.96, 1.79, 1.41], "La7": [0.79, -1.71, 1.84], "La31": [-2.55, -0.25, -1.31], "O177": [1.28, -2.71, -0.08], "La28": [1.39, -1.39, -2.34], "O126": [-2.26, 2.1, -0.39], "O134": [1.57, 0.9, -2.63], "O85": [-1.16, -2.13, -2.15], "O167": [1.11, 2.82, 1.21], "O84": [0.83, 0.54, 3.14], "La12": [1.88, 2.66, -1.08], "O62": [3.64, 1.39, 0.27], "O157": [-1.68, 0.61, 3.59], "O151": [-1.35, -2.53, 2.88], "O88": [-0.08, 3.21, -2.56]}}, "change of HSE06's formation energy in a cell of twice the area, eV": 0.0, "higher_forms_without_the_electronic_search": {"r²SCAN": [{"eV_higher": 1.38, "net_spin_moment_mu_B": 0, "new_bonds_angstrom": {"La7–O196": 2.49, "La24–O196": 2.49, "O187–O196": 1.46}, "broken_bonds_angstrom": {"La7–O187": 3.6, "La24–O181": 3.57}}, {"eV_higher": 1.55, "net_spin_moment_mu_B": 0, "new_bonds_angstrom": {"La5–O196": 2.96, "O78–O196": 1.48, "Si106–O196": 1.67}, "broken_bonds_angstrom": {"O78–Si106": 2.5}}]}}, {"charge": "−1", "formation_energy_eV": {"HSE06": 1.94, "HISS": 2.24, "r²SCAN": 0.84}, "in_HSE06": {"net_spin_moment_mu_B": 1, "atoms": [{"atom": "O196", "bonds_angstrom": {"La7": 2.575, "La1": 2.603, "La12": 2.782, "La28": 2.858}, "bond_angles_degrees": [89.2, 92.1, 92.8, 99.2, 150.4, 152.8], "iao_charge": -0.5}, {"atom": "La16", "bonds_angstrom": {"O76": 2.294, "O195": 2.333, "O55": 2.433, "O137": 2.463, "O47": 2.469}, "iao_charge": 1.1, "iao_charge_in_the_clean_stack": 1.1}, {"atom": "O87", "bonds_angstrom": {"La35": 2.265, "La10": 2.302, "La32": 2.313}, "bond_angles_degrees": [107.8, 119.4, 129.1], "iao_charge": -0.68, "iao_charge_in_the_clean_stack": -0.69}], "new_bonds_angstrom": {"La1–O196": 2.6, "La7–O196": 2.57, "La12–O196": 2.78, "La28–O196": 2.86}, "broken_bonds_angstrom": {"La16–O87": 3.39}, "largest_move_of_a_host_atom_angstrom": {"within 5 Å": 0.58, "beyond": 0.3}, "hirshfeld_spins": {"O196": 0.77, "O70": 0.15}, "hyperfine_couplings_MHz": [{"atom": "O196", "isotope": "O-17", "isotropic": -46.2, "principal_values": [-291.2, 75.7, 76.9]}, {"atom": "O70", "isotope": "O-17", "isotropic": -36.9, "principal_values": [-91.2, -9.9, -9.7]}, {"atom": "La36", "isotope": "La-139", "isotropic": 50.5, "principal_values": [44.9, 45.0, 61.6]}, {"atom": "O62", "isotope": "O-17", "isotropic": -5.0, "principal_values": [-16.8, 0.9, 1.0]}], "localised_orbitals": [{"eV": 2.58, "spin": "down", "filling": 0.0, "share_on_the_near_atoms": 0.96, "largest_shares": {"O196": 0.7, "O70": 0.14}}], "included_correction_for_periodic_images_eV": -0.01, "near_atoms_angstrom": {"O196": [0.77, 0.26, 0.02], "O70": [-1.37, -0.55, 0.86], "La1": [-0.89, 1.75, 1.36], "La7": [0.67, -1.61, 1.78], "La31": [-2.6, -0.27, -1.2], "O177": [1.24, -2.71, -0.08], "La28": [1.38, -1.31, -2.29], "O126": [-2.25, 2.09, -0.42], "O85": [-1.15, -2.08, -2.13], "O84": [0.84, 0.58, 3.17], "O167": [1.15, 2.89, 1.2], "La12": [1.87, 2.56, -1.09], "O134": [1.71, 0.96, -2.85], "O62": [3.65, 1.42, 0.22], "O157": [-1.66, 0.65, 3.62], "O88": [-0.1, 3.16, -2.54], "O151": [-1.38, -2.59, 2.93], "O55": [2.59, -1.37, -4.52], "La35": [-3.41, 0.02, -5.25], "O47": [5.35, 0.22, -4.22], "La16": [3.53, 0.41, -5.88], "O195": [3.88, 2.66, -5.36], "O137": [2.02, 1.12, -7.68], "O87": [-4.34, 1.29, -6.88], "La10": [-4.25, 3.58, -6.72], "O76": [4.51, -0.82, -7.54], "La32": [-4.57, -0.03, -8.76]}}, "change of HSE06's formation energy in a cell of twice the area, eV": 0.02, "higher_forms_without_the_electronic_search": {"r²SCAN": [{"eV_higher": 1.11, "net_spin_moment_mu_B": 1, "new_bonds_angstrom": {"La5–O196": 2.51, "La15–O181": 3.02, "La24–O196": 3.13, "La34–O181": 2.59, "La36–O196": 2.66, "Si106–O196": 1.61}, "broken_bonds_angstrom": {"La5–O181": 5.19, "Si106–O181": 3.04}}, {"eV_higher": 1.4, "net_spin_moment_mu_B": 1, "new_bonds_angstrom": {"La5–O196": 2.42, "La7–O78": 3.12, "Si106–O196": 1.67}, "broken_bonds_angstrom": {"La5–O181": 3.32}}]}}, {"charge": "−2", "formation_energy_eV": {"HSE06": 3.14, "HISS": 3.96}, "in_HSE06": {"net_spin_moment_mu_B": 0, "atoms": [{"atom": "O196", "bonds_angstrom": {"Si106": 1.611, "La5": 2.557, "La36": 2.596, "La24": 3.123}, "bond_angles_degrees": [84.4, 88.0, 94.5, 108.3, 120.1, 131.5], "iao_charge": -0.9}, {"atom": "La5", "bonds_angstrom": {"O190": 2.247, "O48": 2.285, "O186": 2.326, "O196": 2.557, "O54": 2.638, "O180": 2.773}, "iao_charge": 1.18, "iao_charge_in_the_clean_stack": 1.2}, {"atom": "O181", "bonds_angstrom": {"Si106": 1.619, "La15": 2.514, "La24": 2.607, "La7": 2.918}, "bond_angles_degrees": [94.0, 100.3, 105.0, 107.7, 121.4, 124.9], "iao_charge": -0.88, "iao_charge_in_the_clean_stack": -0.89}, {"atom": "La11", "bonds_angstrom": {"O132": 2.278, "O73": 2.345, "O88": 2.354, "O184": 2.368, "O168": 2.458, "O74": 3.055}, "iao_charge": 0.99, "iao_charge_in_the_clean_stack": 1.02}, {"atom": "O58", "bonds_angstrom": {"La29": 2.313, "La18": 2.411, "La22": 2.506, "La33": 2.764}, "bond_angles_degrees": [94.9, 95.3, 99.0, 99.0, 129.2, 129.9], "iao_charge": -0.72, "iao_charge_in_the_clean_stack": -0.74}, {"atom": "La15", "bonds_angstrom": {"O62": 2.338, "O167": 2.393, "O84": 2.462, "O63": 2.488, "O140": 2.494, "O181": 2.514}, "iao_charge": 1.22, "iao_charge_in_the_clean_stack": 1.22}, {"atom": "O187", "bonds_angstrom": {"La12": 2.362, "La7": 2.514, "La28": 2.593, "La1": 2.831}, "bond_angles_degrees": [84.4, 90.0, 98.9, 99.0, 142.7, 156.9], "iao_charge": -0.78, "iao_charge_in_the_clean_stack": -0.88}, {"atom": "La16", "bonds_angstrom": {"O76": 2.308, "O195": 2.335, "O55": 2.391, "O47": 2.463, "O137": 2.481}, "iao_charge": 1.09, "iao_charge_in_the_clean_stack": 1.1}], "new_bonds_angstrom": {"La1–O187": 2.83, "La5–O196": 2.56, "La7–O181": 2.92, "La11–O74": 3.06, "La12–O187": 2.36, "La13–O184": 3.13, "La15–O181": 2.51, "La24–O196": 3.12, "La28–O187": 2.59, "La34–O62": 2.71, "La36–O196": 2.6, "Si106–O196": 1.61}, "broken_bonds_angstrom": {"La5–O181": 4.39, "La11–O58": 3.21, "La15–O187": 3.42, "La16–O87": 3.53, "La24–O187": 3.96, "La36–O181": 4.53, "Si106–O187": 5.18}, "largest_move_of_a_host_atom_angstrom": {"within 5 Å": 2.61, "beyond": 3.56}, "included_correction_for_periodic_images_eV": -0.05, "near_atoms_angstrom": {"O187": [1.05, 0.31, -0.13], "O70": [-1.48, -0.52, 0.91], "La7": [0.66, -1.45, 1.62], "La1": [-0.92, 1.77, 1.3], "La28": [1.38, -1.22, -2.19], "La31": [-2.62, -0.27, -1.19], "O177": [1.24, -2.69, -0.14], "O126": [-2.26, 2.07, -0.46], "La12": [1.88, 2.33, -1.03], "O85": [-1.17, -2.07, -2.11], "O84": [0.84, 0.62, 3.16], "O167": [1.14, 2.94, 1.2], "O134": [1.85, 1.0, -3.0], "O88": [-0.09, 3.08, -2.52], "O157": [-1.67, 0.7, 3.62], "O151": [-1.38, -2.58, 2.9], "La15": [2.87, 1.77, 2.37], "La36": [-3.12, -0.93, 2.55], "O181": [3.37, -0.69, 2.41], "O62": [3.91, 1.64, 0.28], "La18": [-0.03, 1.54, -4.24], "O54": [-3.26, -3.24, 1.28], "La24": [4.79, -0.91, 0.24], "O184": [1.36, -3.85, -2.73], "O55": [2.6, -1.39, -4.52], "O74": [1.38, 5.37, -0.39], "O140": [2.12, 3.72, 3.74], "Si106": [4.2, -1.36, 3.62], "O168": [3.29, 4.01, -2.61], "O48": [4.77, -3.32, 0.53], "La11": [1.14, 4.89, -3.4], "O63": [5.14, 2.67, 2.85], "O180": [-2.75, -4.96, 3.11], "O196": [-5.43, -2.0, 3.06], "O58": [0.43, 3.13, -5.99], "La16": [3.48, 0.39, -5.85], "O47": [5.35, 0.2, -4.27], "O73": [-0.92, 5.34, -4.42], "O190": [-4.78, 5.17, 0.65], "O186": [3.61, 5.49, 2.69], "O195": [3.9, 2.64, -5.41], "La5": [-5.36, -4.44, 2.32], "O132": [2.57, 5.45, -5.07], "O137": [1.99, 1.09, -7.71], "La29": [-0.24, 1.87, -7.82], "La22": [2.63, 3.96, -6.88], "La33": [-0.98, 5.39, -6.71], "O76": [4.51, -0.81, -7.54]}}, "higher_forms_without_the_electronic_search": {"r²SCAN": [{"eV_higher": 1.88, "net_spin_moment_mu_B": 0, "new_bonds_angstrom": {"La5–O196": 2.44, "La7–O78": 2.59, "Si106–O196": 1.73, "Si110–O196": 1.8}, "broken_bonds_angstrom": {"La23–O81": 3.16, "La34–O126": 3.17}}]}}], "to_add_to_HSE06's_formation_energies_eV": {"with O from amorphous La₂O₃ that is in equilibrium with the element La": 5.65}, "agreement_of_the_functionals": {"formation_energies_of_one_sign": "2 of 3"}, "run_times": ["r²SCAN relaxation in our DFT code, 18 runs (195 to 196 atoms): 94 to 1,186 s each on 16 vCPUs (AMD EPYC, Intel Xeon, Intel Xeon 6975P-C).", "search of the defect's forms with the learned potential PET-MAD, 2 runs (196 atoms): 347 to 683 s each on 16 vCPUs (AMD EPYC).", "r²SCAN single point with a search for lower states in our DFT code (195 atoms): 114 s on 16 vCPUs (AMD EPYC).", "r²SCAN rough single points on the proposed forms in our DFT code, 8 runs (196 atoms): 62 to 200 s each on 16 vCPUs (AMD EPYC, AMD EPYC 9755, Intel Xeon, Intel Xeon 6975P-C).", "relaxations with a learned potential, and not DFT, 6 runs (196 atoms): 4 to 19 s each on one shared H100.", "r²SCAN relaxation in our DFT code, 9 runs (195 to 196 atoms): 12 to 21 s each on one H100.", "r²SCAN single point with a search for lower states in our DFT code, 4 runs (196 atoms): 12 to 13 s each on one H100.", "HSE06 relaxation in our DFT code (195 atoms): 438 s on 16 vCPUs (AMD EPYC).", "HSE06 single point with a search for lower states in our DFT code (195 atoms): 28 s on one H200.", "HSE06 relaxation in our DFT code, 8 runs (196 to 391 atoms): 20 to 123 s each on one H100.", "HSE06 single point with a search for lower states in our DFT code, 4 runs (196 atoms): 30 to 39 s each on one H100.", "HISS single point with a search for lower states in our DFT code, 3 runs (196 atoms): 43 to 52 s each on one H100.", "HISS single point with a search for lower states in our DFT code (195 atoms): 43 s on one H200.", "TASK single point with a search for lower states in our DFT code, 3 runs (196 atoms): 12 to 13 s each on one H100.", "TASK single point with a search for lower states in our DFT code (195 atoms): 116 s on 16 vCPUs (AMD EPYC)."]}